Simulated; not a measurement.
{"formula": "Sc2Fe2CP2", "space_group": "C2/m", "property": "electric field gradients and quadrupole couplings", "method": {"name": "r²SCAN", "program": "dft", "known_error": "In our tests on 74 crystals, none a known magnet or with a U, 83 quadrupole couplings lay typically 10% from the measured ones, but small ones can be far off, and in four salts with nearly degenerate d orbitals Fe's Mössbauer splittings were mostly 1.6 to 3 times too large."}, "notes": ["The gradients are for atoms at rest. Vzz is the tensor's principal value of largest size. A coupling is the size of eQVzz/h, for the isotope's tabulated quadrupole moment Q (Stone, IAEA, INDC(NDS)-0833, 2021).", "The gradients are those of the magnetic state, whose order, uneven filling of the orbitals or slight distortion can give a site a gradient or an asymmetry that the structure's symmetry forbids. Where it makes a site's atoms differ, the largest is given. An NQR line leaves out the hyperfine field of that order, which would split it.", "The remaining notes are on the crystal's structure and ground state.", "r²SCAN puts the magnetic metals Cr, Fe and Co too low in energy beside many of their compounds, so one that has been made can seem unstable, most of all where that element is among its competing phases."], "caution": "Some of these results are doubtful; see the notes after them.", "values": {"sites": {"Sc": {"Vzz_1e21_V_per_m2": 1.61, "asymmetry": 0.46, "Vzz_axis": "at 82° to its shortest bond (to C)", "isotope": "45Sc", "quadrupole_coupling_size_MHz": 8.59, "highest_NQR_line_MHz": 1.8}, "Fe": {"Vzz_1e21_V_per_m2": -1.88, "asymmetry": 0.19}, "C": {"Vzz_1e21_V_per_m2": -2.83, "asymmetry": 0.33}, "P": {"Vzz_1e21_V_per_m2": 6.25, "asymmetry": 0.17}}}, "structure": {"cell": {"a": 10.121, "b": 3.657, "c": 6.255, "beta": 127.63}, "sites": [["Sc", "4i", 0.4363, 0, 0.7004], ["Fe", "4i", 0.2026, 0, 0.0921], ["C", "2a", 0, 0, 0], ["P", "4i", 0.1626, 0, 0.6973]], "relaxed_in": "r²SCAN", "starting_structure": "a calculated one from the Alexandria database"}, "ground_state": {"method": "r²SCAN", "program": "dft", "energy_above_hull_meV_per_atom": 137, "magnetic_order": "antiferromagnetic"}, "notes_on_the_results": {"notes": ["At Fe, C and P, a coarser mesh of k-points may change the gradient by up to a quarter, or by 0.04 × 10²¹ V/m² where it is small.", "The remaining notes are on the crystal's structure and ground state.", "DFT often gives a metal weak moments that the real one lacks, so this one's may not be real."]}, "run_times": {"this_property": ["r²SCAN single point with electric field gradients, 2 runs (14 atoms, spin-polarised): 1.8 min (567 k-points) and 3.0 min (1,260 k-points) on 16 vCPUs (AMD EPYC)."]}}